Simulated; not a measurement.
{"step": "Rh(acac)(CO)2* → Rh(CO)2* + acac*", "covered_by": "acac*, 2 in the cell, or 1.3 a nm²", "abbreviations": {"acac": "acetylacetonate, C5H7O2"}, "face": "Rh(111)", "about": "Part of a network of reactions for the thermal atomic layer deposition of Rh on itself. The slab was cut from the crystal at rev-vdW-DF2's lattice (a = 3.811 Å), and is 6.6 Å thick, with its lowest 50% of atoms held. In rev-vdW-DF2's tests of this slab with Cl, CO and an adatom, a finer k-mesh than the energies' moved an energy of adsorption by up to 0.01 eV (0.6%), a wider cell (where the site was the same) by 0.04 eV (2.1%), and more held layers by 0.06 eV (3.0%), where the percentages are of those energies' mean size. The clean slab has no moment in rev-vdW-DF2, but r²SCAN+rVV10 has a magnetic state that is 3 meV an atom lower, which isn't used.", "method": "Plane-wave PAW DFT in our DFT code. rev-vdW-DF2 made the structures and vibrations, from starts that learned potentials proposed, and r²SCAN+rVV10, optB88-vdW and RPBE are single points on those structures. optB88-vdW is close kin to rev-vdW-DF2, so their agreement shows little. RPBE has no dispersion, so it binds large fragments too weakly, to the slab and to each other. A star marks what is adsorbed. Energies are electronic, with no zero-point energy unless they say so. PET-MAD ran with D3 dispersion. The slab is Rh100, with its lowest 50 atoms held, in a cell of 1.57 nm² by 25 Å, with a dipole correction. Its k-mesh is 2×2 shifted for structures and 3×3 for energies, which are extrapolated from a Gaussian smearing of 0.2 eV. Each energy had a search for lower electronic states. rev-vdW-DF2's also tested for a magnet, and the other methods have spin only where it found one. In a bond or a structure the slab's atoms are marked (s) and the layer's (l), and z is from the slab's highest atom under the layer alone. Atoms count as bonded within 1.22 times the sum of their covalent radii plus 0.1 Å, and hollows of different stacking aren't told apart. Wavenumbers are with the slab held still, so by the reduced mass the stretch of a bond to one of its atoms is too low, by up to about half where that atom is much the lighter. The layer is held still too, so the stretch of a heavy atom's bond to one of its light atoms can be several times too low. The layer's copies are spectators, and whatever the equation names is added to them. Every structure has that same count, which stay whole on the slab but are arranged anew, and its energy is taken against the layer alone, as its own search arranged it, which needn't be the lowest way. What is added can squeeze the spectators into the rest of a small cell, which can cost more than on a wide face at this coverage. Only a metal atom that is added, bare or in a complex, may bond to spectators, and not if one of its ligands is their like. Any other bond to one counts as another species, and so as another step. Whether such a layer would form, or last at a process's temperature, isn't tested here. Each reactant and product is at its lowest found, in a cell of its own with the whole layer. But Rh(acac)(CO)2* was sought by landing the free molecule, so a lower form may lie behind a barrier. A path may pass through such a form, and the values still count from the given one.", "the_layer_alone_in_rev-vdW-DF2": {"copies_by_their_bonds": {"C to 1 Rh (×3); O to 1 Rh; O to 2 Rh": 2}}, "search": "The learned potential PET-MAD began 32 scans, tried tops in 160 further arrangements of the spectators, and refined the lowest. DFT tried 3 of its lowest paths, and a lower one may exist. Moves between sites, of the spectators too, are taken to be faster than the step.", "known_errors": ["Against 15 barriers of small molecules on Ru, Rh, Ir and NiAl, derived from measurements (three are those of functionals that match molecular beams, one of them RPBE), the mean absolute error was 0.41 eV (46% of the mean size) in rev-vdW-DF2, 0.50 (55%) in r²SCAN+rVV10, 0.35 (39%) in optB88-vdW and 0.16 (18%) in RPBE. On average rev-vdW-DF2 put the 7 from the gas 0.56 eV (77%) too low, the 5 splittings on the surface 0.29 eV (31%) too low and the 3 recombinations 0.28 eV (22%) too high. In rev-vdW-DF2, 29 differences between them of over 0.2 eV (0.87 on average) were 58% off, and 86% had the right sign. So rev-vdW-DF2 missed our pass mark (0.2 eV and 25%, with differences under 50% off and 85% right in sign). RPBE met it. Trends between faces are barely tested. No measured case had a halogen, a precursor or a large ligand, or was on Mo or a silicide.", "In all 26 whole reactions that were checked against tabulated enthalpies (of metal halides, carbonyls and RuO₄), all four methods put the way from the gaseous precursor to the film too far uphill, by a mean 1.6 to 1.9 eV a molecule (47% to 57% of the mean size). Their spread doesn't show this error, and how it's shared among the steps is unknown.", "That check is of clean faces. Among spectators only two values were checked, water's binding among O on Ru and CO's barrier to burning among O on Rh (with 0.44 of a layer, against the measured 0.5), and the mean absolute error was 0.18 eV (20% of the mean size) in rev-vdW-DF2, 0.33 (37%) in r²SCAN+rVV10, 0.18 (21%) in optB88-vdW and 0.27 (30%) in RPBE. These are too few for a pass.", "A lower arrangement may exist. A fragment that is no step's reactant has seldom had such a start.", "Of 161 random states and tops on covered faces, a search twice as long from another seed found one lower by over 0.1 eV for 29 (18%), by 1.12 eV at most, and only a higher one for 25. It found one for 1 of the 2 that had none.", "In 14 random cases with no spin in the narrower cells, VASP's r²SCAN+rVV10 gave the saddles' heights over their two ends within 0.008 eV of this program's on average (1.0% of their mean size), and 0.04 eV at worst."], "outcome": "The top is a saddle that was converged on DFT's forces, with a negative curvature along its mode. DFT relaxations from its two sides gave the structures before and after it. Those could stop at 0.05 eV/Å, so either may be a shelf and no true minimum.", "top_above_the_reactants_eV": {"covered": {"rev-vdW-DF2": 1.2, "r²SCAN+rVV10": 1.37, "optB88-vdW": 1.18, "RPBE": 0.88, "range": "0.49 eV, 42% of their mean size (0.19 eV without RPBE)"}, "clean": {"rev-vdW-DF2": 0.96, "r²SCAN+rVV10": 0.95, "optB88-vdW": 0.98, "RPBE": 0.9}}, "top_above_the_free_molecule_eV": {"covered": {"rev-vdW-DF2": -2.01, "r²SCAN+rVV10": -2.52, "optB88-vdW": -2.12, "RPBE": 0.66, "range": "3.18 eV, 174% of their mean size (0.51 eV without RPBE)", "signs": "differ, but only by RPBE's"}, "clean": {"rev-vdW-DF2": -2.31, "r²SCAN+rVV10": -2.99, "optB88-vdW": -2.29, "RPBE": 0.23}}, "rise_of_the_top_from_the_clean_face_eV": {"rev-vdW-DF2": 0.31, "r²SCAN+rVV10": 0.47, "optB88-vdW": 0.17, "RPBE": 0.43, "range": "0.30 eV, 87% of their mean size (0.30 eV without RPBE)", "signs": "agree"}, "entrance": "PET-MAD pressed the molecule through the layer onto the slab and lifted it off in several ways, and DFT relaxed only the highest point of the lowest one or two, with the height of its centre held and springs that keep its bonds from stretching far, which can raise it. A point whose layer then moved by over 0.8 Å is passed over, so the easiest way in may be lower. It lay 2.8 Å from the slab, and at -0.62 eV against the free molecule in rev-vdW-DF2. So no clear barrier over the gas was seen, but the potential may hide one further in. The layer moved by up to 0.3 Å in that relaxation, so a point further in may lie higher.", "rates": {"about": "By transition-state theory, at kT/h over the highest in free energy of the top and the two sides, with no tunnelling, diffusion or count of equivalent paths. Where two fragments meet, a constant is per site, and is to be multiplied by both coverages. The adsorbate's atoms vibrate harmonically on a rigid slab, with imaginary modes and those under 50 cm⁻¹ raised to that, which understates the entropy of what is loosely bound. They leave out the layer's own vibrations and the entropy of its arrangements. The products apart have no energy here, so no rise to them is counted.", "°C": [200, 300, 400], "forward": {"rev-vdW-DF2_zero_point_change_to_the_top_eV": -0.07, "rev-vdW-DF2_prefactor_over_the_top_at_300_°C_per_s": "1.0e+14", "log10_rate_constant_per_s": {"rev-vdW-DF2": [1.9, 4.1, 5.6], "r²SCAN+rVV10": [0.1, 2.6, 4.4], "optB88-vdW": [2.1, 4.2, 5.7], "RPBE": [5.3, 6.9, 8.0], "range": [5.2, 4.3, 3.6], "range_without_RPBE": [2.0, 1.6, 1.3]}}, "from_the_gas": {"about": "Of an ideal gas that is trapped at every collision, and then either leaves or takes this step, on 15 sites a nm². It assumes a free way to where the path begins, which may be a ready hole in the layer, so the real chance may be orders of magnitude lower.", "collisions_per_site_and_s_at_10_Pa": [5000.0, 4600.0, 4200.0], "log10_chance_per_collision_if_the_way_in_is_free": {"rev-vdW-DF2": [0.0, 0.0, 0.0], "r²SCAN+rVV10": [0.0, 0.0, 0.0], "optB88-vdW": [0.0, 0.0, 0.0], "RPBE": [-12.7, -11.4, -10.5], "range": [12.7, 11.4, 10.5], "range_without_RPBE": [0.0, 0.0, 0.0]}}}, "in_rev-vdW-DF2": {"apart": {"Rh(acac)(CO)2*": "Rh to 3 Rh; C to 1 Rh (×4); O to 1 Rh"}, "along_the_path": {"before": {"eV_against_the_top_on_the_structures_mesh": -0.28, "parting_Rh1–O7_Å": 2.26, "bonded": "Rh to 3 Rh; C to 1 Rh (×3); O to 1 Rh (×2)"}, "top": {"eV_against_the_top_on_the_structures_mesh": 0.0, "parting_Rh1–O7_Å": 3.0, "bonded": "Rh to 3 Rh; C to 1 Rh (×3); O to 1 Rh (×2)"}, "after": {"eV_against_the_top_on_the_structures_mesh": -0.22, "parting_Rh1–O7_Å": 3.66, "bonded": "Rh to 3 Rh; C to 1 Rh (×3); O to 1 Rh (×2)"}}, "at_the_top": {"bonds_to_the_slab_Å": {"Rh1–Rh(s)": [2.51, 2.67, 3.01], "C6–Rh(s)": [2.24], "O7–Rh(s)": [2.06], "C8–Rh(s)": [2.09], "O15–Rh(s)": [2.1], "C18–Rh(s)": [1.99]}, "own_bonds_Å": {"C2–C6": 1.52, "C6–O7": 1.34, "C6–C8": 1.52, "C8–C10": 1.49, "C10–C11": 1.5, "C10–O15": 1.25, "Rh1–C16": 1.86, "C16–O17": 1.16, "Rh1–C18": 1.98, "C18–O19": 1.19}, "bader_charge_e": -0.75, "bader_charges_e": {"Rh1": 0.29, "C2": 0.02, "C6": 0.56, "O7": -1.01, "C8": -0.11, "C10": 0.88, "C11": 0.01, "O15": -1.06, "C16": 0.91, "O17": -1.12, "C18": 0.8, "O19": -1.11}, "work_function_eV": {"the_layer_alone": 4.63, "with_it": 4.5}, "wavenumbers_cm-1": "46i 32 56 59 68 76 89 94 118 137 155 169 190 203 220 226 263 282 287 351 353 373 403 429 443 479 509 556 587 647 772 847 931 943 962 987 999 1093 1144 1178 1279 1322 1330 1396 1406 1412 1419 1539 1748 1933 2894 2945 2969 2984 3006 3039 3052", "to_the_nearest_spectators_Å": ["H4–H(l) 2.23", "C10–O(l) 3.06"], "structure_Å": "Rh1 0.00 0.00 1.99; C2 -4.99 0.98 2.93; H3 -4.51 1.01 3.93; H4 -5.89 1.60 2.95; H5 -5.26 -0.07 2.72; C6 -3.99 1.49 1.91; O7 -2.91 0.69 1.77; C8 -3.71 2.98 1.89; H9 -4.54 3.51 2.39; C10 -2.41 3.34 2.53; C11 -2.42 3.68 3.99; H12 -3.00 2.94 4.57; H13 -2.93 4.66 4.11; H14 -1.40 3.76 4.37; O15 -1.30 3.34 1.96; C16 1.22 0.42 3.33; O17 2.04 0.61 4.13; C18 -0.70 -1.85 1.84; O19 -0.88 -2.69 2.65; Rh(s) -0.99 -1.37 -0.07; Rh(s) 1.70 -1.27 -0.14; Rh(s) 0.41 1.05 -0.25; Rh(s) -5.00 1.07 -0.05; Rh(s) -2.29 0.97 -0.17; Rh(s) -3.69 3.39 -0.16; Rh(s) -0.99 3.36 -0.12; H(l) -8.02 2.07 2.48; O(l) -2.48 6.33 1.87"}}, "run_times": ["a search for a fragment's layers with the learned potential PET-MAD (226 atoms): 5,466 s on 16 vCPUs (AMD EPYC).", "anneals by molecular dynamics, and relaxations with a learned potential, and not DFT (128 atoms): 128 s on one shared H100.", "relaxations with a learned potential, and not DFT (128 atoms): 2 s on one shared H100.", "rev-vdW-DF2 relaxation of a slab in our DFT code, 4 runs (128 atoms): 183 to 239 s each on 16 vCPUs (AMD EPYC).", "rev-vdW-DF2 single point on a slab in our DFT code, with a search for lower electronic states, 4 runs (128 to 147 atoms): 55 to 1,370 s each on 16 vCPUs (AMD EPYC, Intel Xeon).", "a search for a fragment's poses with the learned potential PET-MAD (119 atoms): 940 s on 16 vCPUs (AMD EPYC).", "a search for a step's saddles with the learned potential PET-MAD, 2 runs (119 to 147 atoms): 2,220 to 4,847 s each on 16 vCPUs (AMD EPYC, Intel Xeon).", "a search for a fragment's poses among spectators with the learned potential PET-MAD (147 atoms): 1,962 s on 16 vCPUs (Intel Xeon).", "rev-vdW-DF2 search for a saddle and its ends in our DFT code, with the learned potential PET-MAD choosing the steps (147 atoms): 2,254 s on 16 vCPUs (AMD EPYC).", "r²SCAN+rVV10 single point on a slab in our DFT code, with a search for lower electronic states, 2 runs (128 to 147 atoms): 434 to 1,217 s each on 16 vCPUs (AMD EPYC, Intel Xeon).", "optB88-vdW single point on a slab in our DFT code, with a search for lower electronic states, 2 runs (128 to 147 atoms): 114 to 331 s each on 16 vCPUs (AMD EPYC, Intel Xeon).", "RPBE single point on a slab in our DFT code, with a search for lower electronic states, 2 runs (128 to 147 atoms): 96 to 107 s each on 16 vCPUs (AMD EPYC).", "rev-vdW-DF2 force constants of an adsorbate by finite differences in our DFT code, 4 runs (147 atoms): 1,141 to 4,252 s each on 16 vCPUs (AMD EPYC, Intel Xeon)."]}